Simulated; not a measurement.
{"formula": "Ti5Ga2Si", "space_group": "I4/mcm", "property": "magnetic ordering temperature, exchange couplings and magnons", "method": {"name": "r²SCAN linear response, with a classical Monte Carlo", "program": "The DFT code and UppASD 6.0.2"}, "notes": ["The spins are turned slightly, with all the electrons free to relax, and the energy is mapped on E = −Σ J e·e over pairs of unit vectors, so a positive J favours parallel spins.", "The response is on a k-mesh of 432 points, with 172 empty bands and a smearing of 0.1 eV.", "The model leaves out anisotropy, which can hold a collinear order against a small gain.", "The Curie–Weiss temperature is much rougher than an ordering temperature, and can have the wrong sign where couplings compete.", "A coupling's neighbours are the number of such pairs that an atom of its first site has, on average.", "An element's sites are numbered as they come in the structure.", "The remaining notes are on the crystal's structure and ground state.", "r²SCAN can give a metal moments that are too large, or that the real one lacks, and can choose the wrong order."], "caution": "Some of these results are doubtful; see the notes after them.", "values": {"curie_temperature_K": null, "mean_field_temperature_K": null, "curie_weiss_temperature_K": 346, "model_keeps_the_order": false, "magnon_bandwidth_meV": null, "mean_spins_with_what_they_induce_μB": {"Ti1": 1.22, "Ti2": 0.73}, "chief_couplings": [{"pair": "Ti2–Ti2", "distance_Å": 2.7, "neighbours": 1, "J_meV": 36.1}, {"pair": "Ti2–Ti2", "distance_Å": 3.13, "neighbours": 2, "J_meV": -2.1}, {"pair": "Ti2–Ti2", "distance_Å": 3.17, "neighbours": 1, "J_meV": -5.4}, {"pair": "Ti2–Ti2", "distance_Å": 3.54, "neighbours": 4, "J_meV": -5.3}, {"pair": "Ti2–Ti2", "distance_Å": 3.56, "neighbours": 1, "J_meV": -0.45}, {"pair": "Ti2–Ti2", "distance_Å": 4.98, "neighbours": 2, "J_meV": 3.5}, {"pair": "Ti1–Ti2", "distance_Å": 3.07, "neighbours": 8, "J_meV": 17.6}, {"pair": "Ti1–Ti2", "distance_Å": 4.69, "neighbours": 8, "J_meV": 5.9}, {"pair": "Ti1–Ti2", "distance_Å": 4.95, "neighbours": 8, "J_meV": 1.8}]}, "structure": {"cell": {"a": 6.712, "c": 11.499}, "sites": [["Ti", "4c", 0, 0, 0], ["Ti", "16l", 0.1668, 0.6668, 0.1549], ["Ga", "8h", 0.3684, 0.8684, 0], ["Si", "4a", 0, 0, 0.25]], "relaxed_in": "r²SCAN", "starting_structure": "a calculated one from the Alexandria database"}, "ground_state": {"method": "r²SCAN", "program": "dft", "energy_above_hull_meV_per_atom": 79, "magnetic_order": "ferromagnetic"}, "notes_on_the_results": {"notes": ["In this calculation it is a metal.", "All of one atom's couplings add up to: Ti1 +143, Ti2 +72.7 meV. The model fades them out between 7 and 14 Å, and each sum is of the faded ones, though the chief couplings are given whole. Couplings that aren't listed change these sums markedly.", "Cooled in UppASD, the model ends in a spiral or canted state, 0.08 meV per spin below this order. That gain is 0.2% of the cooled state's energy. In that state the Ti1–Ti2 pairs at 3.07 Å that are parallel in this order have a mean cosine of +0.91, and the Ti2–Ti2 pairs at 3.54 Å that are parallel in this order have a mean cosine of +0.75.", "In a classical Monte Carlo (UppASD) the cooled state orders at 124 K, against 355 K in mean field. Since that state isn't the collinear order that was calculated, neither of its temperatures is given as a value. Couplings from small turns may not hold so far from the calculated order, so they suggest only that turning some spins would lower it. Pairs with the small moments of Ti2 carry 96% of the couplings. Such moments change their size as they turn, which the model leaves out, so the temperatures are rough."]}, "run_times": {"this_property": ["r²SCAN single point (16 atoms, 75 k-points, spin-polarised, light settings): 26 s on 4 vCPUs (Intel Xeon).", "r²SCAN single point with exchange couplings (16 atoms, 432 k-points, spin-polarised): 47 min on 16 vCPUs (AMD EPYC).", "UppASD, classical Heisenberg Monte Carlo temperature scan with the model's ground state (10 spins and 2,180 couplings per cell, supercells of some thousands of spins): 1.9 min on 16 vCPUs (AMD EPYC).", "Together these used 13 vCPU-hours."]}}